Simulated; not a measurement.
{"step": "CuCl* → Cu* + Cl*", "covered_by": "CH3*, 10 in the cell, or 6.8 a nm²", "face": "θ-CuAl₂(001)", "about": "Part of a network of reactions for the thermal atomic layer deposition of CuAl2 on itself. The slab was cut from the crystal at rev-vdW-DF2's lattice (a = 6.044, c = 4.870 Å), and is 7.1 Å thick, with its lowest 55% of atoms held and Al outermost. In rev-vdW-DF2 it had the lowest surface energy of 29 endings of 9 low-index faces that aren't polar, each in its smallest cell, at chemical potentials midway between those of the film's equilibria with its two neighbouring solids. In rev-vdW-DF2's tests of this slab with Cl, CO and an adatom, a finer k-mesh than the energies' moved an energy of adsorption by up to 0.07 eV (5.8%), a wider cell (where the site was the same) by 0.02 eV (1.8%), and more held layers by 0.10 eV (8.0%), where the percentages are of those energies' mean size. The film is taken to be this form of the crystal, though it may grow in another, or be amorphous.", "method": "Plane-wave PAW DFT in our DFT code. rev-vdW-DF2 made the structures and vibrations, from starts that learned potentials proposed, and r²SCAN+rVV10, optB88-vdW and RPBE are single points on those structures. optB88-vdW is close kin to rev-vdW-DF2, so their agreement shows little. RPBE has no dispersion, so it binds large fragments too weakly, to the slab and to each other. A star marks what is adsorbed. Energies are electronic, with no zero-point energy unless they say so. PET-MAD ran with D3 dispersion. The slab is Al64Cu24, with its lowest 48 atoms held, in a cell of 1.46 nm² by 22.5 Å, with a dipole correction. Its k-mesh is 3×3 for structures and 3×3 for energies, which are extrapolated from a Gaussian smearing of 0.2 eV. Each energy had a search for lower electronic states. rev-vdW-DF2's also tested for a magnet, and the other methods have spin only where it found one. In a bond or a structure the slab's atoms are marked (s) and the layer's (l), and z is from the slab's highest atom under the layer alone. Atoms count as bonded within 1.22 times the sum of their covalent radii plus 0.1 Å, and hollows of different stacking aren't told apart. Wavenumbers are with the slab held still, so by the reduced mass the stretch of a bond to one of its atoms is too low, by up to about half where that atom is much the lighter. The layer is held still too, so the stretch of a heavy atom's bond to one of its light atoms can be several times too low. The layer's copies are spectators, and whatever the equation names is added to them. Every structure has that same count, which stay whole on the slab but are arranged anew, and its energy is taken against the layer alone, as its own search arranged it, which needn't be the lowest way. What is added can squeeze the spectators into the rest of a small cell, which can cost more than on a wide face at this coverage. Only a metal atom that is added, bare or in a complex, may bond to spectators, and not if one of its ligands is their like. Any other bond to one counts as another species, and so as another step. Whether such a layer would form, or last at a process's temperature, isn't tested here. Each reactant and product is at its lowest found, in a cell of its own with the whole layer. But CuCl* was sought by landing the free molecule, so a lower form may lie behind a barrier. A path may pass through such a form, and the values still count from the given one.", "the_layer_alone_in_rev-vdW-DF2": {"copies_by_their_bonds": {"C to 1 Al": 10}, "it_rebuilds_the_face": "It moves atoms of the slab by up to about 0.9 Å."}, "search": "The learned potential PET-MAD began 18 scans and 40 guesses with the bonds half made, tried tops in 64 further arrangements of the spectators, and refined the lowest. DFT tried 3 of its lowest paths, and a lower one may exist. Moves between sites, of the spectators too, are taken to be faster than the step.", "known_errors": ["Against 15 barriers of small molecules on Ru, Rh, Ir and NiAl, derived from measurements (three are those of functionals that match molecular beams, one of them RPBE), the mean absolute error was 0.41 eV (46% of the mean size) in rev-vdW-DF2, 0.50 (55%) in r²SCAN+rVV10, 0.35 (39%) in optB88-vdW and 0.16 (18%) in RPBE. On average rev-vdW-DF2 put the 7 from the gas 0.56 eV (77%) too low, the 5 splittings on the surface 0.29 eV (31%) too low and the 3 recombinations 0.28 eV (22%) too high. In rev-vdW-DF2, 29 differences between them of over 0.2 eV (0.87 on average) were 58% off, and 86% had the right sign. So rev-vdW-DF2 missed our pass mark (0.2 eV and 25%, with differences under 50% off and 85% right in sign). RPBE met it. Trends between faces are barely tested. No measured case had a halogen, a precursor or a large ligand, or was on Mo or a silicide.", "In all 26 whole reactions that were checked against tabulated enthalpies (of metal halides, carbonyls and RuO₄), all four methods put the way from the gaseous precursor to the film too far uphill, by a mean 1.6 to 1.9 eV a molecule (47% to 57% of the mean size). Their spread doesn't show this error, and how it's shared among the steps is unknown.", "That check is of clean faces. Among spectators only two values were checked, water's binding among O on Ru and CO's barrier to burning among O on Rh (with 0.44 of a layer, against the measured 0.5), and the mean absolute error was 0.18 eV (20% of the mean size) in rev-vdW-DF2, 0.33 (37%) in r²SCAN+rVV10, 0.18 (21%) in optB88-vdW and 0.27 (30%) in RPBE. These are too few for a pass.", "A lower arrangement may exist. A fragment that is no step's reactant has seldom had such a start.", "Of 161 random states and tops on covered faces, a search twice as long from another seed found one lower by over 0.1 eV for 29 (18%), by 1.12 eV at most, and only a higher one for 25. It found one for 1 of the 2 that had none.", "In 14 random cases with no spin in the narrower cells, VASP's r²SCAN+rVV10 gave the saddles' heights over their two ends within 0.008 eV of this program's on average (1.0% of their mean size), and 0.04 eV at worst."], "outcome": "The top is a saddle that was converged on DFT's forces, with a negative curvature along its mode. DFT relaxations from its two sides gave the structures before and after it. Those could stop at 0.05 eV/Å, so either may be a shelf and no true minimum.", "top_above_the_reactants_eV": {"covered": {"r²SCAN+rVV10": 0.44, "RPBE": 0.64}}, "top_above_the_free_molecule_eV": {"covered": {"r²SCAN+rVV10": -2.78, "RPBE": -1.34, "signs": "agree"}}, "top_above_the_products_eV": {"covered": {"r²SCAN+rVV10": 1.04, "optB88-vdW": 0.98, "RPBE": 0.89}}, "reaction_energy_eV": {"covered": {"rev-vdW-DF2": -0.44, "r²SCAN+rVV10": -0.6, "optB88-vdW": -0.47, "RPBE": -0.25, "range": "0.35 eV, 80% of their mean size (0.16 eV without RPBE)", "signs": "agree"}, "clean": {"rev-vdW-DF2": 0.01, "r²SCAN+rVV10": -0.06, "optB88-vdW": -0.05, "RPBE": 0.04}}, "rates": {"about": "By transition-state theory, at kT/h over the highest in free energy of the top and the two sides, with no tunnelling, diffusion or count of equivalent paths. Where two fragments meet, a constant is per site, and is to be multiplied by both coverages. The adsorbate's atoms vibrate harmonically on a rigid slab, with imaginary modes and those under 50 cm⁻¹ raised to that, which understates the entropy of what is loosely bound. They leave out the layer's own vibrations and the entropy of its arrangements.", "°C": [200, 300, 400], "forward": {"rev-vdW-DF2_zero_point_change_to_the_top_eV": -0.01, "rev-vdW-DF2_prefactor_over_the_top_at_300_°C_per_s": "6.7e+11", "log10_rate_constant_per_s": {"rev-vdW-DF2": [6.5, 7.4, 8.1], "r²SCAN+rVV10": [7.2, 8.0, 8.6], "optB88-vdW": [6.5, 7.4, 8.1], "RPBE": [5.0, 6.2, 7.1], "range": [2.2, 1.8, 1.5], "range_without_RPBE": [0.7, 0.6, 0.5]}}, "backward": {"rev-vdW-DF2_zero_point_change_to_the_top_eV": -0.02, "rev-vdW-DF2_prefactor_over_the_top_at_300_°C_per_s": "7.1e+12", "log10_rate_constant_per_s": {"rev-vdW-DF2": [2.9, 4.6, 5.9], "r²SCAN+rVV10": [1.9, 3.8, 5.2], "optB88-vdW": [2.6, 4.4, 5.7], "RPBE": [3.5, 5.1, 6.3], "range": [1.6, 1.3, 1.1], "range_without_RPBE": [1.0, 0.8, 0.7]}}, "from_the_gas": {"about": "Of an ideal gas that is trapped at every collision, and then either leaves or takes this step, on 15 sites a nm². It assumes a free way to where the path begins, which may be a ready hole in the layer, so the real chance may be orders of magnitude lower.", "collisions_per_site_and_s_at_10_Pa": [8100.0, 7400.0, 6800.0], "log10_chance_per_collision_if_the_way_in_is_free": {"rev-vdW-DF2": [0.0, 0.0, 0.0], "r²SCAN+rVV10": [0.0, 0.0, 0.0], "optB88-vdW": [0.0, 0.0, 0.0], "RPBE": [0.0, 0.0, 0.0], "range": [0.0, 0.0, 0.0], "range_without_RPBE": [0.0, 0.0, 0.0]}}}, "in_rev-vdW-DF2": {"apart": {"CuCl*": "Cu to 4 Al and 1 Cu", "Cu*": "Cu to 6 Al and 2 Cu", "Cl*": "Cl to 1 Al"}, "along_the_path": {"before": {"eV_against_the_top_on_the_structures_mesh": -0.31, "parting_Cu1–Cl2_Å": 2.22, "bonded": "Cu to 4 Al and 1 Cu; Cl to 1 Al"}, "top": {"eV_against_the_top_on_the_structures_mesh": 0.0, "parting_Cu1–Cl2_Å": 2.67, "bonded": "Cu to 3 Al and 1 Cu; Cl to 1 Al; Cu to a spectator's C"}, "after": {"eV_against_the_top_on_the_structures_mesh": -0.63, "parting_Cu1–Cl2_Å": 4.58, "bonded": "Cu to 6 Al and 2 Cu; Cl to 1 Al"}}, "at_the_top": {"bonds_to_the_slab_Å": {"Cu1–Al(s)": [2.39, 2.43, 2.48], "Cu1–Cu(s)": [2.52], "Cl2–Al(s)": [2.31]}, "own_bonds_Å": {"Cu1–Cl2": 2.67}, "bader_charge_e": -1.17, "bader_charges_e": {"Cu1": -0.4, "Cl2": -0.77}, "work_function_eV": {"the_layer_alone": 4.59, "with_it": 4.64}, "wavenumbers_cm-1": "79 87 96 160 163 220", "to_the_nearest_spectators_Å": ["Cu1–C(l) 2.25", "Cl2–H(l) 2.75", "Cl2–H(l) 2.80"]}}, "notes": ["On the clean face's lowest proposed path DFT found no saddle, as it only falls towards the products, so there is no top to compare."], "doubts": ["The barrier to getting through the layer from the gas has no estimate here, and may be what limits this step.", "Some of these results are doubtful; see the notes after them."], "notes_on_the_results": {"doubts": ["CuCl*, with the layer, moves an atom of the slab by about 0.83 Å, so it doesn't simply lie on the face as that was cut.", "In rev-vdW-DF2 2 of 6 starts of CuCl* didn't stay as they were. The lowest of those became Cu* + Cl*, 0.27 eV below the given state, which may be short-lived.", "In rev-vdW-DF2 2 of 7 starts of CuCl* on the clean face didn't stay as they were. The lowest of those became Cu* + Cl*, 0.13 eV below the given state, which may be short-lived.", "Cu*, with the layer, moves an atom of the slab by about 1.15 Å, so it doesn't simply lie on the face as that was cut.", "Cu* has an atom of Cu sunk below the slab's outer ones. Sites under a face weren't sought, so another face's or fragment's may have been missed.", "Cu* on the clean face moves distant atoms of the slab by up to 0.63 Å, so its energy may include a change of the face itself.", "Cl*, with the layer, moves an atom of the slab by about 0.89 Å, so it doesn't simply lie on the face as that was cut.", "On a rigid slab the saddle has no imaginary mode, so its lowest one is left out of the rates.", "The top, with the layer, moves an atom of the slab by about 0.98 Å, so it doesn't simply lie on the face as that was cut."]}, "run_times": ["a search for a fragment's layers with the learned potential PET-MAD (168 atoms): 4,429 s on 16 vCPUs (AMD EPYC).", "anneals by molecular dynamics, and relaxations with a learned potential, and not DFT (128 atoms): 102 s on one shared H100.", "relaxations with a learned potential, and not DFT (128 atoms): 1 s on one shared H100.", "rev-vdW-DF2 relaxation of a slab in our DFT code, 5 runs (128 atoms): 74 to 121 s each on 16 vCPUs (AMD EPYC).", "rev-vdW-DF2 single point on a slab in our DFT code, with a search for lower electronic states, 3 runs (128 to 130 atoms): 64 to 757 s each on 16 vCPUs (AMD EPYC, Intel Xeon).", "a search for a fragment's poses with the learned potential PET-MAD (90 atoms): 260 s on 16 vCPUs (AMD EPYC).", "a search for a step's saddles with the learned potential PET-MAD, 2 runs (90 to 130 atoms): 930 to 2,423 s each on 16 vCPUs (AMD EPYC).", "a search for a fragment's poses among spectators with the learned potential PET-MAD (130 atoms): 922 s on 16 vCPUs (Intel Xeon).", "rev-vdW-DF2 search for a saddle and its ends in our DFT code, with the learned potential PET-MAD choosing the steps (130 atoms): 1,604 s on 32 vCPUs (Intel Xeon).", "r²SCAN+rVV10 single point on a slab in our DFT code, with a search for lower electronic states, 2 runs (128 to 130 atoms): 112 to 142 s each on 16 vCPUs (AMD EPYC).", "optB88-vdW single point on a slab in our DFT code, with a search for lower electronic states, 2 runs (128 to 130 atoms): 48 to 55 s each on 16 vCPUs (AMD EPYC).", "RPBE single point on a slab in our DFT code, with a search for lower electronic states, 2 runs (128 to 130 atoms): 34 to 74 s each on 16 vCPUs (AMD EPYC, Intel Xeon).", "rev-vdW-DF2 force constants of an adsorbate by finite differences in our DFT code (130 atoms): 435 s on 16 vCPUs (Intel Xeon)."]}